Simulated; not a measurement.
{"formula": "YMgIn", "space_group": "P6_3/mmc", "property": "relaxed structure and formation energy", "method": {"name": "r²SCAN", "program": "dft", "known_error": "On alloys and other crystals with few anions or none in our tests, it missed measured formation enthalpies by 0.05 eV per atom and volumes by 1.5% on average. Its competing phases and elements may have used any of our builds. Put on one zero, their energies agreed within 0.13 meV per atom in nine of ten, but about one magnetic run in fifty ended in another state."}, "notes": ["The hull is built from a list of measured and predicted phases of these elements, in the same method. Most of those were relaxed by a learned potential and then loosely by DFT, which in a few left the potential's cell as it was.", "In our tests the cohesive energies of 22 transition metals missed by 0.4 eV per atom on average, and a compound carries its elements' errors in proportion.", "The states at the Fermi level are averaged over about 0.1 eV.", "The formation energy is relative to hcp Y (ferromagnetic in r²SCAN, unlike the real metal; the moments lower that metal by about 40 meV per Y atom), hcp Mg and tetragonal In."], "values": {"formation_energy_eV_per_atom": -0.461, "energy_above_hull_meV_per_atom": 63, "cohesive_energy_eV_per_atom": 3.2, "band_gap_eV": 0.0, "states_at_fermi_level_per_eV_per_atom": 0.18, "unenhanced_sommerfeld_coefficient_mJ_per_K2_per_mol_of_atoms": 0.43, "density_g_per_cm3": 5.05, "volume_Å3_per_atom": 24.97, "magnetic_order": "none", "dimensions_of_bonding": 3, "is_polar": false, "nearest_neighbours_Å": {"Y–In": 3.01, "Mg–Mg": 3.18}, "neighbours": {"Y": "5 In (3 at 3.01 and 2 at 3.18 Å) and 6 Mg at 3.40 Å", "Mg": "2 Mg at 3.18 Å, 6 Y at 3.40 Å and 6 In at 3.40 Å", "In": "5 Y (3 at 3.01 and 2 at 3.18 Å) and 6 Mg at 3.40 Å"}, "lowest_mixture_of_other_formulas": [{"formula": "YMg2In", "space_group": "P4/mmm", "share_of_atoms": 0.667, "formation_energy_eV_per_atom": -0.349, "structure_is_from": "Alexandria"}, {"formula": "YIn", "space_group": "Cmcm", "share_of_atoms": 0.333, "formation_energy_eV_per_atom": -0.621, "structure_is_by_analogy": true}], "energy_above_that_mixture_meV_per_atom": -21}, "structure": {"cell": {"a": 5.214, "c": 6.365}, "sites": [["Y", "2c", "1/3", "2/3", 0.25], ["Mg", "2a", 0, 0, 0], ["In", "2d", "1/3", "2/3", 0.75]], "relaxed_in": "r²SCAN", "before_relaxation": {"source": "a calculated one from the Open Quantum Materials Database", "space_group": "Pnma", "cell": {"a": 6.361, "b": 5.218, "c": 9.049}, "sites": [["Y", "4c", 0.2437, 0.25, 0.0826], ["Mg", "4c", 0.0019, 0.25, 0.7468], ["In", "4c", 0.2435, 0.25, 0.4158]]}}, "notes_on_the_results": {"notes": ["DFT reaches this structure both by itself and after a learned potential has taken the relaxation's first steps. No distortion of lower symmetry was looked for, except any that an order of spins or orbitals brings, so the crystal may be unstable against one.", "The crystal's relaxation began in space group Pnma with 12 atoms in the primitive cell, and ended within 0.03 Å of the higher symmetry of space group P6_3/mmc.", "The crystal lies 63 meV per atom above another structure of this formula, one from the Materials Project in space group P-62m. That structure has a formation energy of −0.524 eV per atom and 25.4 Å³ per atom, and is listed with 9 atoms in its primitive cell. On its own mesh of k-points, that structure's gap is zero in r²SCAN. The Materials Project or the COD lists a sample in that space group.", "The YIn in the mixture lies 17 meV per atom below a measured form, which is in space group Pm-3m (COD 1539397).", "No lower state came from starting with parallel spins.", "Its electrons could fill whole bands, but these overlap the next by at least 1.77 eV."]}, "run_times": {"relaxation_and_ground_state": ["The learned potential PET-MAD, first guess at the structure, which DFT may not use (12 atoms): 13 s on 4 vCPUs (AMD EPYC).", "r²SCAN single point, 10 runs: from 10 s (6 atoms, 294 k-points, light settings) to 37 s (12 atoms, 120 k-points, spin-polarised, light settings) on 4 vCPUs (Intel Xeon), summing to 3.8 min.", "r²SCAN relaxation, 3 runs (12 atoms): from 7 s (280 k-points, 2 steps) to 14 s (120 k-points, 6 steps) on 16 vCPUs, summing to 32 s.", "r²SCAN relaxation, 2 runs: 11 s (6 atoms, 294 k-points, 3 steps) and 18 s (12 atoms, 48 k-points, 2 steps) on 4 vCPUs (Intel Xeon).", "r²SCAN single point with band energies (6 atoms, 384 k-points, bands at 150 k-points): 9 s on 4 vCPUs (AMD EPYC).", "Together these used 27 vCPU-minutes."]}}